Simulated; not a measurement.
{"formula": "Cs3HIF", "space_group": "P2_1/m", "property": "band gap", "method": {"name": "HSE06, without phonons or spin–orbit coupling, but for the values that name the coupling", "program": "dft"}, "notes": ["HSE06's band edges were sought on its k-mesh, at points where the ground state's bands lie at or near their edges, and where its own levels pointed to a narrower gap. So a place that symmetry doesn't fix is usually taken from those bands, and is only rough.", "The change that spin–orbit coupling makes to the gap is from HSE06 made self-consistent with it.", "Coordinates of k are in the reciprocal axes of the conventional cell."], "structure": {"cell": {"a": 8.912, "b": 5.141, "c": 10.702, "beta": 113.12}, "sites": [["Cs", "2e", 0.0079, 0.25, 0.1869], ["Cs", "2e", 0.3978, 0.25, 0.1226], ["Cs", "2e", 0.6949, 0.25, 0.5466], ["H", "2e", 0.8221, 0.25, 0.8831], ["I", "2e", 0.2476, 0.25, 0.7169], ["F", "2e", 0.355, 0.25, 0.3628]], "relaxed_in": "r²SCAN+rVV10", "starting_structure": "a calculated one from the Alexandria database"}, "values": {"band_gap_eV": 4.11, "gap_type": "indirect", "valence_top_at": "near k = (0, 0.33, 0.5)", "conduction_bottom_at": "near k = (0.23, 0, −0.2)", "least_direct_gap_eV": 4.19, "least_direct_gap_at": "near k = (0.23, 0, −0.2)", "band_gap_with_spin_orbit_eV": 4.1, "least_direct_gap_with_spin_orbit_eV": 4.18}, "ground_state": {"method": "r²SCAN+rVV10", "program": "dft", "energy_above_hull_meV_per_atom": 38, "band_gap_eV": 3.49, "band_gap_with_spin_orbit_eV": 3.48, "magnetic_order": "none"}, "notes_on_the_results": {"notes": ["The remaining notes are on the crystal's structure and ground state.", "Started from a learned potential's guess instead, DFT relaxes the crystal into another form, with space group P2_1/m and 36.59 Å³ per atom, which is 4 meV per atom lower."], "on_the_method": {"known_error": "In our tests on ten ionic halides to which it gave 4 to 6 eV, HSE06 was 1.1 to 2.6 eV narrower than the measured band gap."}}, "run_times": {"this_property": ["HSE06 single point with band energies, 2 runs (12 atoms, 12 k-points): 13 s (bands at 2 k-points) and 29 s (bands at 11 k-points) on 16 vCPUs (Intel Xeon).", "HSE06+SOC single point with band energies (12 atoms, 12 k-points, bands at 2 k-points): 51 s on 16 vCPUs (AMD EPYC).", "Together these used 25 vCPU-minutes."]}}